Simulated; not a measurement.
{"formula": "AlPSe4", "space_group": "P222", "property": "orbital make-up of the electronic states", "method": {"name": "r²SCAN+rVV10, with Löwdin's projections of the states", "program": "our DFT code", "known_error": "In our tests on 61 crystals, our DFT code and VASP agreed within 0.05 eV on a centre and 1 point on a share nine times in ten, but another choice of orbitals often changes a share by 10 to 60% of itself, and typically moves a centre by 0.1 eV, or by 0.3 for an early metal's d and 0.7 for a metal's p."}, "notes": ["Our DFT code projects the states on free atoms' orbitals, made orthogonal by Löwdin's method, and our own script averages over energy, so counts and shares are approximate.", "A shell's centre is the mean energy of the middle 80% of its filled states, over all its element's atoms, and its marks are the means around their 10% and 90% points. Its count includes its share of the bonds, so a formally empty shell has one too.", "Energies are from the valence-band top, and states are counted down to −17 eV. A shell may have gaps between its marks, so its centre is a mean and needn't be a level. Weight in a distant band can pull a mark far out, and the centre too.", "The shares of the highest filled and the lowest empty state are means over any states that are degenerate with them. Those within 0.3 eV can differ, since a flatter band nearby can outweigh that state.", "The rest of the states lies in shells that aren't named, such as most elements' outer s, or in no orbital, as between the atoms.", "These states are calculated without spin–orbit coupling, which would split Se 4p.", "The remaining notes are on the crystal's structure and ground state.", "The gap in r²SCAN+rVV10 is typically 20 to 30% too narrow, by our tests."], "caution": "The crystal's structure or ground state is in some doubt; see the notes after the results.", "values": {"filled_shells": {"Al 3p": {"electrons_per_atom": 1.7, "centre_eV": null, "lower_mark_eV": null, "upper_mark_eV": -1.6}, "P 3p": {"electrons_per_atom": 2.9, "centre_eV": null, "lower_mark_eV": null, "upper_mark_eV": -3.9}, "Se 4p": {"electrons_per_atom": 4.4, "centre_eV": -2.46, "lower_mark_eV": -5.7, "upper_mark_eV": -0.6}}, "shares_within_0.3_eV_of_the_valence_band_top_percent": {"Se 4p": 96, "Al 3p": 1, "the rest": 3}, "shares_within_0.3_eV_of_the_conduction_band_bottom_percent": {"Se 4p": 60, "Al 3p": 4, "P 3p": 2, "the rest": 34}, "shares_of_the_highest_filled_state_percent": {"Se 4p": 98, "the rest": 1}, "shares_of_the_lowest_empty_state_percent": {"Se 4p": 61, "the rest": 39}}, "structure": {"cell": {"a": 5.997, "b": 5.991, "c": 9.444}, "sites": [["Al", "1a", 0, 0, 0], ["Al", "1f", 0.5, 0, 0.5], ["P", "1b", 0.5, 0, 0], ["P", "1h", 0.5, 0.5, 0.5], ["Se", "4u", 0.2697, 0.2148, 0.8743], ["Se", "4u", 0.2806, 0.2711, 0.3775]], "relaxed_in": "r²SCAN+rVV10", "starting_structure": "a calculated one from the Alexandria database"}, "ground_state": {"method": "r²SCAN+rVV10", "program": "our DFT code", "energy_above_hull_meV_per_atom": 31, "magnetic_order": "none"}, "notes_on_the_results": {"notes": ["Part of Al 3p lies far down, among the s bands, which pull its lower mark down to −14.2 eV, and can pull its centre too, which comes out at −6.12 eV, so neither is given as a value.", "Part of P 3p lies far down, among the s bands, which pull its lower mark down to −13.2 eV, and can pull its centre too, which comes out at −6.52 eV, so neither is given as a value.", "The remaining notes are on the crystal's structure and ground state.", "The crystal lies 31 meV per atom above another structure of this formula, one built by analogy with a form of AlPS₄, in space group P-42c."]}, "run_times": {"this_property": ["Our DFT code, r²SCAN+rVV10 single point with density of states (12 atoms, 75 k-points, 600-point k-mesh for the density of states): 35 s on 16 vCPUs (AMD EPYC)."]}}